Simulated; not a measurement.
{"formula": "Bi2SiO5", "space_group": "Cmc2_1", "property": "point defect", "of": {"defect": "Bi vacancy"}, "method": {"name": "HSE06 supercell at one k-point, with the atoms held where r²SCAN left them after a search in PBEsol, and corrected for its size", "program": "VASP 6.6.1, with our DFT code for the band gap and the permittivities, and pydefect 0.10.1 for the correction", "known_error": "This sort of defect wasn't checked systematically, but donors' levels deeper than 0.1 eV were 0.3 eV from measured ones on average, and anion vacancies' 0.5 eV."}, "notes": ["Charges from +3 to −3 were calculated, in a supercell of 64 atoms whose images lie 9.7 Å apart. There, at one mean-value k-point, away from Γ, VASP relaxed 62 defect structures with PBEsol, and then, with r²SCAN, the best at each charge that the defect held. A relaxation stops, often at its first step in the second functional, once it is predicted to gain under 4 meV more in the first or 8 meV in the second, and that gain is counted. One that runs out of steps may have up to 50 meV left. The size correction (after Kumagai and Oba) uses a static permittivity of 16 to 46 by axis.", "Each charge's spin was chosen at a k-point that splits degenerate levels, and in PBEsol unless another came close there, so a higher one may be the true one. Only the nearest neighbours are listed, so longer bonds may be left out.", "In such a compound of Bi, HSE06's gap may be too wide as well as too narrow, and the levels' depths err with it.", "The remaining notes are on the crystal's structure and ground state.", "With spin–orbit coupling a gap in r²SCAN is usually too narrow, so it needn't be nearer the real one than the gap without."], "caution": "Some of these results are doubtful; see the notes after them.", "structure": {"cell": {"a": 15.236, "b": 5.49, "c": 5.34}, "sites": [["Bi", "8b", 0.1654, 0.2186, 0], ["Si", "4a", 0, 0.3223, 0.4382], ["O", "4a", 0, 0.4777, 0.7036], ["O", "8b", 0.0909, 0.1741, 0.4179], ["O", "8b", 0.2512, 0.4864, 0.2248]], "relaxed_in": "r²SCAN", "starting_structure": "a calculated one from the Materials Project"}, "values": {"host_band_gap_eV": 4.02, "stable_charges": [2, 1, -3], "further_charges_may_be_stable": true, "transition_levels": [{"charges": "+2/+1", "above_valence_band_eV": 0.95, "below_conduction_band_eV": 3.07}, {"charges": "+1/-3", "above_valence_band_eV": 1.3, "below_conduction_band_eV": 2.72}]}, "ground_state": {"method": "r²SCAN", "program": "our DFT code", "energy_above_hull_meV_per_atom": 11, "magnetic_order": "none"}, "notes_on_the_results": {"notes": ["VASP then ran HSE06 on seven of the defect's structures and on the perfect cell, with the atoms held. Those are the states that were stable in r²SCAN or might become so, and the hybrid hasn't tested any other charge. The valence-band top is the perfect cell's highest level, moved by r²SCAN's step from its k-point to the true top, and the gap of 4.0 eV is HSE06's by our DFT code. These values leave out spin–orbit coupling, which narrows the ground state's gap by 0.35 eV.", "A hybrid can put a charge's structures and spins in another order than r²SCAN does, and tends to favour bonds between anions. So any other one that r²SCAN had relaxed was to be repeated too, if by r²SCAN's differences of energy it would come within 0.2 eV of being stable in HSE06, or within 0.8 eV where it has more such bonds than r²SCAN's choice. That added one run, at a charge of +1, but that changes none of the stable states.", "As the Fermi level rises through the gap, the defect's charge goes from +2 to +1, then −3. (+2/+1) lies 0.95 eV above the valence-band top and 3.07 eV below the conduction-band bottom. (+1/−3) lies 1.30 eV above the valence-band top and 2.72 eV below the conduction-band bottom. It takes more than one electron at once (negative U), and there the charge 0 lies 0.07 eV higher, −1 lies 0.40 eV higher and −2 lies 0.61 eV higher.", "Counting from the valence-band top, the study from r²SCAN's energies, in the same gap, has (+3/+2) at 0.08 eV; (+2/+1) at 0.90 eV; (+1/−3) at 1.22 eV.", "At a charge of −3, its 6 nearest O (at first 2.16 to 2.55 Å away) move about 0.15 Å outwards. At a charge of +1, with two unpaired electrons and 96% of the atoms' spin on two O, one O atom nearby moves 1.1 Å towards the site, and then has 1 O at 1.23 Å, while 2 other O atoms move 0.6 to 1.0 Å. At a charge of +2, with one unpaired electron and 82% of the atoms' spin on two O, one O atom nearby moves 2.5 Å, into the empty site, and then has 2 O at 1.33 to 1.39 Å.", "At a charge of +1, HSE06 leaves a force of 1.6 eV/Å, net of any in the perfect cell, on an atom, so that state might gain up to some tenths of an eV by relaxing.", "At a charge of +3, +2, +1 and −1 at least one starting structure didn't settle, or rearranged the whole cell, and is left out. At a charge of −1 or above, the vacancy's holes can bond the anions around it in many ways. So further starting structures brought those anions together, or moved one towards the empty site. The most promising new structures, if any, were also relaxed in r²SCAN, and count where it finds them clearly lower. A still lower one isn't ruled out.", "The remaining notes are on the crystal's structure and ground state.", "Without spin–orbit coupling, a wide gap in r²SCAN of an oxide of Bi is typically within about 10% of the measured edge of absorption."]}, "run_times": {"this_property": ["Our DFT code, HSE06 single point (16 atoms, 24 k-points): 20 s on 16 vCPUs (AMD EPYC).", "Our DFT code, r²SCAN single point with band energies (16 atoms, 100 k-points, bands at 4 k-points): 19 s on 4 vCPUs (AMD EPYC).", "Our DFT code, r²SCAN DFPT Γ-point phonons, permittivity and Born charges with their ground state (16 atoms, 36 k-points, further k-points of its own for the field's response): 72 s on 4 vCPUs (AMD EPYC 9R05).", "Our DFT code, r²SCAN DFPT Γ-point phonons with their ground state (16 atoms, 200 k-points): 54 s on 16 vCPUs (AMD EPYC).", "pydefect, finite-size charge corrections, 78 runs: 1 to 4 s each on 4 vCPUs, summing to 3.0 min.", "Its runs, timed or not, include those on the perfect crystal, and the semilocal search for the defect's structures."]}}